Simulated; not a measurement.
{"formula": "Rb3Ta2AsS11", "space_group": "Cc", "property": "an insulator's quasiparticle gap, as photoemission measures it", "method": {"name": "G₀W₀, starting from the crystal as relaxed in r²SCAN+rVV10", "program": "dft", "settings": {"start": "r²SCAN"}, "as_run": ["G₀W₀ from r²SCAN, by the DFT code, on the structure that r²SCAN+rVV10 relaxed in the DFT code, with the screening's full dependence on frequency and without spin–orbit coupling or phonons."], "by_quantity": ["band gap, least direct gap: G₀W₀ from r²SCAN"], "in_general": "One step of many-body perturbation theory corrects a starting functional's band edges for screened exchange and correlation. Excitons, phonons and spin–orbit coupling, which usually lower absorption edges, are left out. Started from r²SCAN it averaged 0.1 eV above 24 simple solids' measured gaps, and started from HSE06 0.3, scattering by 0.2. From r²SCAN, shallow filled d levels left gaps too narrow, by 1.4 eV in CuCl and 0.5 in ZnO, probably partly because our basis is incomplete. The DFT code calculates the quasiparticle levels. Our own scripts extrapolate them in plane waves and k-points, interpolate the corrections onto the crystal's denser bands, and for heavy atoms may estimate spin–orbit coupling from its effect in r²SCAN."}, "notes": ["G₀W₀ from r²SCAN, by the DFT code, on the structure that r²SCAN+rVV10 relaxed in the DFT code, with the screening's full dependence on frequency and without spin–orbit coupling or phonons."], "structure": {"cell": {"a": 14.492, "b": 12.793, "c": 9.602, "beta": 99.45}, "sites": [["Rb", "4a", 0, 0.0655, 0], ["Rb", "4a", 0.1175, 0.4188, 0.7573], ["Rb", "4a", 0.2478, 0.0782, 0.6701], ["Ta", "4a", 0.1998, 0.2303, 0.2773], ["Ta", "4a", 0.3851, 0.2928, 0.091], ["As", "4a", 0.4656, 0.1568, 0.8296], ["S", "4a", 0.0317, 0.1672, 0.681], ["S", "4a", 0.0959, 0.3047, 0.074], ["S", "4a", 0.1177, 0.3424, 0.4293], ["S", "4a", 0.1328, 0.0826, 0.3308], ["S", "4a", 0.202, 0.2085, 0.0217], ["S", "4a", 0.2986, 0.4566, 0.0359], ["S", "4a", 0.3052, 0.4057, 0.2415], ["S", "4a", 0.332, 0.2509, 0.473], ["S", "4a", 0.3658, 0.1673, 0.3024], ["S", "4a", 0.3997, 0.3151, 0.8379], ["S", "4a", 0.4012, 0.1032, 0.0196]], "relaxed_in": "r²SCAN+rVV10", "starting_structure": "a measured one from the Crystallography Open Database"}, "values": {"band_gap_by_G₀W₀_from_r²SCAN_in_eV": 3.31, "least_direct_gap_by_G₀W₀_from_r²SCAN_in_eV": 3.38, "excess_of_the_least_direct_gap_over_the_band_gap_by_G₀W₀_from_r²SCAN_in_eV": 0.07}, "notes_on_the_results": {"notes": ["Band gap by G₀W₀: 3.31 eV, indirect, from Γ to a point near k = (0.85, 0, −0.58). The least direct gap is 3.38 eV, at a point near k = (0.71, 0.02, 0.39). Here k is in the reciprocal axes of the conventional cell.", "In r²SCAN without rVV10, G₀W₀'s two edge states lie 2.12 eV apart. With bare exact exchange in place of r²SCAN's exchange and correlation they would lie 8.8 eV apart, so screening takes back 5.5 eV. The quasiparticles' weights Z are 0.76 at the top and 0.78 at the bottom.", "Convergence: 8 k-points, with the screening and the empty bands cut off at 100 eV, give an unconverged 3.30 eV. Extrapolating the mesh, from 4 and 8 points, changes that by −0.03 eV. Extrapolating the basis, by runs with harder PAW files and cutoffs of up to 260 eV on a coarser mesh, and by a remainder that is fitted to higher cutoffs in small cells, changes it by +0.04 eV. The numerical error is about ±0.06 eV, mostly from the basis.", "Spin–orbit coupling narrows r²SCAN's gap by 0.02 eV, and with its effect on each edge G₀W₀ would give about 3.29 eV."], "on_the_method": {"caveats": ["The numerical error is about ±0.06 eV, mostly from the basis."], "uncertainty_of_the_calculation": {"band gap": "0.06 eV"}}}, "run_times": {"this_calculation": ["G₀W₀@r²SCAN quasiparticle energies with their ground state, 2 runs (34 atoms): 29 s (1 k-point, 2,307 bands, 105 eV screening cutoff) and 43 s (4 k-points, 2,128 bands, 100 eV screening cutoff) on 16 vCPUs (AMD EPYC).", "G₀W₀@r²SCAN quasiparticle energies with their ground state, 3 runs (34 atoms): from 42 s (1 k-point, 4,388 bands, 165 eV screening cutoff) to 2.7 min (1 k-point, 8,521 bands, 260 eV screening cutoff) on 60 vCPUs (AMD EPYC), summing to 4.3 min.", "G₀W₀@r²SCAN quasiparticle energies with their ground state (34 atoms, 1 k-point, 2,128 bands, 100 eV screening cutoff): 59 s on 4 vCPUs (AMD EPYC).", "r²SCAN single point (34 atoms, 12 k-points): 32 s on 4 vCPUs (AMD EPYC).", "r²SCAN single point (34 atoms, 48 k-points): 20 s on 16 vCPUs (AMD EPYC).", "r²SCAN single point with band energies, 4 runs (34 atoms, 12 k-points): from 9 s (bands at 3 k-points) to 46 s (bands at 59 k-points) on 16 vCPUs (AMD EPYC), summing to 1.9 min.", "r²SCAN+SOC single point with band energies (34 atoms, 12 k-points, with a search for the band edges over many further k-points): 63 s on 16 vCPUs (AMD EPYC).", "r²SCAN+rVV10 single point with band energies (34 atoms, 12 k-points, bands at 3 k-points): 10 s on 16 vCPUs (AMD EPYC).", "Together these used 5.6 vCPU-hours."]}}